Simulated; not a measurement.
{"formula": "EuRh(PO4)2", "space_group": "C2/m", "property": "electric field gradients and quadrupole couplings", "method": {"name": "r²SCAN", "program": "dft", "known_error": "In our tests on 74 crystals, none a known magnet or with a U, 83 quadrupole couplings lay typically 10% from the measured ones, but small ones can be far off, and in four salts with nearly degenerate d orbitals Fe's Mössbauer splittings were mostly 1.6 to 3 times too large."}, "notes": ["The gradients are for atoms at rest. Vzz is the tensor's principal value of largest size. A coupling is the size of eQVzz/h, for the isotope's tabulated quadrupole moment Q (Stone, IAEA, INDC(NDS)-0833, 2021). A site's number counts its element's sites in the structure's order.", "Spin–orbit coupling is left out, which can move the gradients at and beside Eu. In our tests it moved some heavy elements' by next to nothing, and Bi's in Bi₂Se₃ by over half.", "The gradients are those of the magnetic state, whose order, uneven filling of the orbitals or slight distortion can give a site a gradient or an asymmetry that the structure's symmetry forbids. Where it makes a site's atoms differ, the largest is given. An NQR line leaves out the hyperfine field of that order, which would split it.", "The remaining notes are on the crystal's structure and ground state.", "r²SCAN can make the volume of a compound of divalent Eu 5% too small. It also binds trivalent Eu too weakly, by about 0.6 eV for each Eu atom beyond its usual error, in our test against measurement.", "r²SCAN can choose the wrong magnetic order in a metal."], "caution": "Some of these results are doubtful; see the notes after them.", "structure": {"cell": {"a": 7.896, "b": 5.232, "c": 7.1, "beta": 93.29}, "sites": [["Eu", "2a", 0, 0, 0], ["Rh", "2c", 0, 0, 0.5], ["P", "4i", 0.3676, 0, 0.7179], ["O", "4i", 0.2486, 0, 0.5426], ["O", "4i", 0.2938, 0, 0.9113], ["O", "8j", 0.0181, 0.2562, 0.2872]], "relaxed_in": "r²SCAN", "starting_structure": "a calculated one, made by putting other elements into a structure from the Materials Project or the Crystallography Open Database and relaxing it with the learned potential PET-OMat"}, "values": {"sites": {"Eu": {"Vzz_1e21_V_per_m2": null}, "Rh": {"Vzz_1e21_V_per_m2": 5.28, "asymmetry": 0.98}, "P": {"Vzz_1e21_V_per_m2": -1.98, "asymmetry": 0.21}, "O1": {"Vzz_1e21_V_per_m2": 11.2, "asymmetry": 0.47, "Vzz_axis": "at 21° to its shortest bond (to P)", "isotope": "17O", "quadrupole_coupling_size_MHz": 6.93, "highest_NQR_line_MHz": 2.0}, "O2": {"Vzz_1e21_V_per_m2": 7.77, "asymmetry": 0.26, "Vzz_axis": "towards a neighbouring P", "isotope": "17O", "quadrupole_coupling_size_MHz": 4.81, "highest_NQR_line_MHz": 1.43}, "O3": {"Vzz_1e21_V_per_m2": 10.3, "asymmetry": 0.73, "Vzz_axis": "at 21° to its shortest bond (to P)", "isotope": "17O", "quadrupole_coupling_size_MHz": 6.39, "highest_NQR_line_MHz": 1.77}}}, "ground_state": {"method": "r²SCAN", "program": "dft", "energy_above_hull_meV_per_atom": 13, "magnetic_order": "ferrimagnetic", "kind_of_order_is_decided_in_this_method": false}, "notes_on_the_results": {"notes": ["In 10²¹ V/m², Vzz comes out as −22.4 (asymmetry 0.16) at Eu. That isn't given as a value, since the f shell isn't half full, and this calculation can't be relied on for which of its orbitals are filled.", "At Rh and P, a coarser mesh of k-points may change the gradient by up to a quarter, or by 0.04 × 10²¹ V/m² where it is small.", "Where the asymmetry is near 1, Vzz's sign and axis say little.", "The remaining notes are on the crystal's structure and ground state.", "Another structure of this formula, one built by analogy with a form of SrTiP₂O₈, in space group C2/c, lies 9 meV per atom below the crystal.", "Its Eu has a moment of about 6 μB, which marks it as trivalent, or nearly so. The real trivalent ion has no moment in its ground state, since its orbital moment, which is left out here, cancels its spin. r²SCAN also puts its one empty majority-spin 4f level at or just above the Fermi level, which closes any real gap or makes it far too narrow.", "The magnetic order is undecided, since the lowest states are too close to rank with confidence.", "The ground state's Fermi level lies about 0.3 eV below a gap of about 1.7 eV, with 2 holes between them for every 24 atoms. r²SCAN puts europium's filled 4f states too high, which often closes a gap, and then makes its magnetic order unreliable. In that functional the crystal's electrons nearly fill whole bands, so the real one may well be a semiconductor."]}, "run_times": {"this_property": ["r²SCAN single point with electric field gradients, 2 runs (24 atoms, spin-polarised): 3.5 min (363 k-points) and 9.8 min (672 k-points) on 16 vCPUs (Intel Xeon).", "r²SCAN single point (24 atoms, 363 k-points, spin-polarised): 12 min on 32 vCPUs (Intel Xeon).", "Together these used 9.8 vCPU-hours."]}}